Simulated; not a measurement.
{"material": "amorphous Al₅₇Si₃₇La₆ oxynitride with 37% N", "family": "silicate, aluminate and oxynitride glasses", "design": {"Al": 57, "Mg": 0, "Sr": 0, "La": 6, "Y": 0, "Sc": 0, "Ta": 0, "Ti": 0, "nitrogen": 37}, "nominal_atomic_percent": {"Al": 23.54, "Si": 15.28, "La": 2.48, "O": 36.99, "N": 21.72}, "method": "A learned potential (a NEP fitted to r²SCAN) cooled 16 melts of about 402 atoms from 3681 K at 7 K/ps in LAMMPS. Anions were kept from pairing in the melts, and any percentage of N in the name is of the anions. The densities and neighbours are the potential's, at 300 K, over the 16 that stayed amorphous. The mean coordination counts the anions around a cation, which lie within 2.4 Å of Al, 3.2 Å of La and 2.1 Å of Si, or 0.1 Å more for nitrogen. The neighbours are counted in the same way. The rest are means over small cells, which the potential quenched faster. r²SCAN in the DFT code relaxed the atoms without spin, in a cell whose volume the potential had set, and HSE06 was run on the result. A gap lies between a cell's highest filled and lowest empty levels at Γ, so tail and defect states count. The formation energy is from the elements' crystals and O₂ and N₂ molecules, with no correction. The quench is many orders of magnitude faster than any real melt's, and the glass has no hydrogen or pores, so a deposited film may be denser or lighter. This composition may crystallise, unmix or lose nitrogen when it is really melted.", "check_against_measurements": {"summary": "This method's density was compared with 56 measurements on bulk silicate, aluminate and oxynitride glasses, of which 23 were new after the potential's last refit. It was 4% low on average and 11% low at worst, in the only glass with Ta, and a change between two glasses was off by 3.7% (root mean square). Only one glass had Ti, and every one with nitrogen also had Mg, Sr, Sc, Y or La. The number density is the same quantity over the known mean mass, so it has the same errors. No deposited film was compared, and nor was any gap, formation energy or coordination number.", "properties": {"density": {"bar": "met", "least_change_taken_as_resolved": "8%"}, "number density": {"bar": "met", "least_change_taken_as_resolved": "8%"}}}, "density_g_per_cm3": {"mean": 3.186, "standard_error": 0.01}, "atoms_per_nm3": {"mean": 83.286, "standard_error": 0.251}, "mean_coordination": {"mean": 4.353, "standard_error": 0.007}, "formation_energy_ev_per_atom": {"mean": -2.345, "standard_error": 0.01}, "r2scan_gap_ev": {"mean": 3.087, "standard_error": 0.135}, "hse06_gap_ev": {"mean": 4.108, "standard_error": 0.103}, "each_glass_density_g_per_cm3": [3.195, 3.202, 3.194, 3.206, 3.187, 3.23, 3.142, 3.156, 3.165, 3.156, 3.148, 3.226, 3.133, 3.256, 3.244, 3.14], "neighbours": {"Al": {"O": {"number": 2.73, "distance_angstrom": 1.828}, "N": {"number": 1.52, "distance_angstrom": 1.899}}, "La": {"O": {"number": 5.358, "distance_angstrom": 2.618}, "N": {"number": 2.094, "distance_angstrom": 2.738}}, "Si": {"O": {"number": 1.818, "distance_angstrom": 1.662}, "N": {"number": 2.192, "distance_angstrom": 1.729}}}, "small_cells": {"asked": 6, "relaxed": 6, "with_hse06": 6, "whose_relaxation_ended_early": 0, "with_crystalline_order": 0}, "run_times": ["a learned potential's quench at 7 K/ps in LAMMPS, 4 melts to a run, 4 runs (402 atoms): 4,159 to 4,541 s each on 4 vCPUs (AMD EPYC).", "a learned potential's quench of 6 small cells in LAMMPS (80 atoms): 299 s on 4 vCPUs (AMD EPYC).", "r²SCAN relaxation, 6 runs (80 to 82 atoms): 19 to 74 s each on 16 vCPUs (AMD EPYC, Intel Xeon).", "r²SCAN single point, 6 runs (80 to 82 atoms): 5 to 21 s each on 16 vCPUs (AMD EPYC, Intel Xeon).", "HSE06 single point, 6 runs (80 to 82 atoms): 11 to 52 s each on 16 vCPUs (AMD EPYC, Intel Xeon)."]}